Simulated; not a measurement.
{"formula": "Rb3Sc2UTe6", "space_group": "C2/m", "property": "refractive index and optical absorption", "method": {"name": "r²SCAN+rVV10 by independent particles, moved to HSE06's gap, without excitons, local fields, phonons or spin–orbit coupling", "program": "dft", "known_error": "In our test on PbTe, whose gap spin–orbit coupling nearly closes, this method falsely made it a solar cell of 28% efficiency."}, "notes": ["Spin–orbit coupling, which is left out, splits a partly filled f shell, and may change the gap and this spectrum markedly.", "The onsets share the error of HSE06's gap. We have no test on such magnets, and in our tests on four magnetic dioxides of actinides HSE06 missed the measured gap by 0.3 eV on average.", "Coordinates of k are in the reciprocal axes of the conventional cell.", "The remaining notes are on the crystal's structure and ground state.", "A partly filled 5f shell has several states in r²SCAN, and a calculation can end in one that is up to 0.1 eV per atom above the lowest, with another gap and another ranking of the magnetic orders.", "The ground state's moments on uranium are the spins alone, without the orbital moments that spin–orbit coupling brings. The real moments on uranium, and their order, may be quite different, or they may vanish.", "The ground state's two gaps alone don't show whether spin–orbit coupling has inverted the bands.", "With spin–orbit coupling a gap in r²SCAN+rVV10 is usually too narrow, unless the bands are inverted, so it needn't be nearer the real one than the gap without.", "r²SCAN+rVV10 can choose the wrong magnetic order, or give one to a crystal that really has none."], "caution": "Some of these results are doubtful; see the notes after them.", "values": {"refractive_index_at_long_wavelengths": 2.59, "electronic_permittivity": 6.69, "refractive_index_at_589_nm": 2.63, "refractive_index_at_589_nm_by_polarisation": {"perpendicular to the ab plane": 2.48, "along a": 2.7, "along b": 2.71}, "birefringence_at_long_wavelengths": 0.317, "birefringence_at_589_nm": 0.222, "abbe_number": null, "onset_of_direct_absorption_at_1_per_μm_eV": 1.26, "onset_above_band_gap_eV": 0.07, "onset_of_direct_absorption_at_10_per_μm_eV": 1.46, "direct_absorption_at_589_nm_per_μm": 4.2, "efficiency_of_an_ideal_solar_cell_0.5_μm_thick_by_direct_absorption_percent": 25.9}, "structure": {"cell": {"a": 7.642, "b": 13.233, "c": 8.793, "beta": 106.9}, "sites": [["Rb", "2a", 0, 0, 0], ["Rb", "4g", 0, 0.3392, 0], ["Sc", "4h", 0, 0.1674, 0.5], ["U", "2d", 0, 0.5, 0.5], ["Te", "4i", 0.2135, 0, 0.6948], ["Te", "8j", 0.2416, 0.3243, 0.6973]], "relaxed_in": "r²SCAN+rVV10", "starting_structure": "a calculated one from the Alexandria database"}, "ground_state": {"method": "r²SCAN+rVV10", "program": "dft", "energy_above_hull_meV_per_atom": 10, "magnetic_order": "ferromagnetic", "kind_of_order_is_decided_in_this_method": false}, "notes_on_the_results": {"notes": ["Spin–orbit coupling takes much of r²SCAN+rVV10's gap, so this spectrum, which lacks it, may be far from the real one.", "Every transition is moved up by 0.96 eV, which makes the least direct gap 1.26 eV, as in HSE06. The band gap in HSE06 is 1.19 eV, and without phonons nothing is absorbed between the two.", "The transition across r²SCAN+rVV10's least direct gap, at the zone-boundary point k = (0, 1, 0), is weak: its Kane energy 2|p|²/m is 0.14 eV, as a mean over polarisations. That is summed over the 2 transitions within about 0.03 eV of the lowest. The first transition at that point whose mean Kane energy is 1 eV or more lies 1.94 eV higher.", "The polarisations' onsets lie close together: their spread, from where one reaches 1 per μm to where all do, is 0.04 eV.", "Up to 8 eV, the mean ε₂, smoothed by 0.1 eV, has peaks of 3.2 at 1.5 eV, 9.0 at 3.4 eV, 7.3 at 4.9 eV and 7.2 at 7.4 eV.", "Light of 589 nm lies above the direct gap, so the index there is the real part of a complex one, which we haven't tested and which can change fast with the wavelength. The mean index rises by 0.3431 from 656 to 486 nm, for an Abbe number of 4.7, which doesn't count, since the crystal absorbs at or near those wavelengths.", "Sunlight (AM1.5G) offers 40.4 mA/cm² above the band gap of 1.19 eV, of which a film 500 nm thick on a mirror, with no reflection at its front, absorbs 31.7 by direct transitions. With only the radiative loss of a perfect absorber with that gap, a film's efficiency would be 25.9%. That is as uncertain as the absorption near the edge.", "The shift exceeds the gap that it corrects, so the strength of the absorption near the edge is uncertain. Where that absorption is strong, the index is uncertain too, even at long wavelengths. In a magnet one shift for all transitions is crude, and those within an ion's own shell, which colour many such crystals, are missing. With uranium, spin–orbit coupling could lower the edge by anything from almost nothing to about 1.2 eV, and no value from this spectrum is corrected for that. If p, d or f levels of uranium and Te form a band edge, spin–orbit coupling mixes them, which can brighten a weak or forbidden transition, though not one that parity forbids. r²SCAN+rVV10 misplaces the f levels of uranium, so the transitions from or to them are unreliable.", "The remaining notes are on the crystal's structure and ground state.", "The magnetic order is undecided, since the lowest states are too close to rank with confidence. The spins lie 7.6 Å or more apart and hardly couple, so they would be paramagnetic at all but the lowest temperatures.", "The gap depends on the order: in r²SCAN+rVV10 and on the same k-points, another state, with opposed spins and no net moment, has a gap that is 0.09 eV wider.", "In r²SCAN+rVV10, a gap as narrow as this crystal's is often half the real one, or less."]}, "run_times": {"this_property": ["HSE06 single point with band energies (12 atoms, 3×3×3 k-mesh, bands at 8 k-points, spin-polarised): 14 min on 16 vCPUs (Intel Xeon).", "HSE06 single point with band energies (12 atoms, 3×3×3 k-mesh, bands at 8 k-points, spin-polarised): 9.7 min on 32 vCPUs (Intel Xeon).", "PBEsol+U single point, 2 runs (12 atoms, 8 k-points, spin-polarised): 22 to 43 s each on 4 vCPUs (Intel Xeon).", "PBEsol+U search for the lowest filling of the orbitals (12 atoms, 8 k-points, spin-polarised, light settings): 66 s on 4 vCPUs (Intel Xeon).", "r²SCAN+rVV10 single point with independent-particle optics, 2 runs (12 atoms, 128 k-points, spin-polarised): 2.7 min (1 k-point for the optics, 39 empty bands) and 14 min (95 empty bands, k·p interpolation between the k-points) on 16 vCPUs (Intel Xeon).", "Together these used 14 vCPU-hours."]}}